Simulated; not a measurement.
{"formula": "Y6Au5Sn", "space_group": "Cmmm", "property": "Mössbauer parameters", "of": {"nucleus": "197Au"}, "method": {"name": "r²SCAN", "program": "dft", "known_error": "Those of linear gold(I) were 11 to 38% too small, and those of square-planar gold(III) up to 1.9 mm/s off, most of all where the measured one is near zero."}, "notes": ["Spin–orbit coupling is left out, which can move the gradients at and beside Au and Sn. In our tests it moved some heavy elements' by next to nothing, and Bi's in Bi₂Se₃ by over half.", "The line was fitted to shifts from −1.47 to +2.45 mm/s, so one outside that range may be further off."], "caution": "Some of these results are doubtful; see the notes after them.", "structure": {"cell": {"a": 5.1, "b": 15.34, "c": 7.268}, "sites": [["Y", "4k", 0, 0, 0.2412], ["Y", "8n", 0, 0.3295, 0.2457], ["Au", "2b", 0.5, 0, 0], ["Au", "4i", 0, 0.1659, 0], ["Au", "4j", 0, 0.1636, 0.5], ["Sn", "2c", 0.5, 0, 0.5]], "relaxed_in": "r²SCAN", "starting_structure": "a calculated one from the Alexandria database"}, "values": {"sites": {"Au1": {"isomer_shift_mm_per_s": null, "quadrupole_splitting_mm_per_s": 0.82, "Vzz_1e21_V_per_m2": 7.15, "asymmetry": 0.73, "Vzz_axis": "along c"}, "Au2": {"isomer_shift_mm_per_s": null, "quadrupole_splitting_mm_per_s": 0.06}, "Au3": {"isomer_shift_mm_per_s": null, "quadrupole_splitting_mm_per_s": -0.71, "Vzz_1e21_V_per_m2": -6.66, "asymmetry": 0.04, "Vzz_axis": "along c"}}}, "ground_state": {"method": "r²SCAN", "program": "dft", "energy_above_hull_meV_per_atom": 65, "magnetic_order": "none"}, "notes_on_the_results": {"notes": ["The parameters are for atoms at rest. Velocities are for the γ ray of 77.3 keV. The splitting has the sign of eQVzz, for the ground level's tabulated quadrupole moment Q of +547 mb (Stone, IAEA, INDC(NDS)-0833, 2021). A site's number counts its element's sites in the structure's order.", "At Au1 the isomer shift comes out as +5.71 mm/s.", "At Au1, a coarser mesh of k-points changes the quadrupole splitting by 0.06 mm/s.", "At Au2 the isomer shift comes out as +6.00 mm/s.", "At Au2, a coarser mesh of k-points changes the quadrupole splitting by 0.03 mm/s.", "So its gradient, in 10²¹ V/m², isn't given as a value: Vzz = +0.56 along c and η = 0.47.", "At Au3 the isomer shift comes out as +5.58 mm/s.", "At Au3, a coarser mesh of k-points changes the quadrupole splitting by 0.12 mm/s.", "By Löwdin's projections in the DFT code, Au1's d orbitals hold 9.62 electrons, and dxy + dx²−y² − (dxz + dyz)/2 − dz² is −0.02, with z along the axis of Vzz; Au2's d orbitals hold 9.58 electrons, and dxy + dx²−y² − (dxz + dyz)/2 − dz² is 0.00, with z along the axis of Vzz; Au3's d orbitals hold 9.62 electrons, and dxy + dx²−y² − (dxz + dyz)/2 − dz² is +0.01, with z along the axis of Vzz. These counts move charge from anions to cations, so they compare only between sites with like neighbours, and to about 0.03 electron. A positive imbalance makes Vzz more positive, but uneven p orbitals, which aren't counted, often outweigh it.", "The isomer shift is against a source in Pt, from the density at the nucleus by a straight line that is fitted to the measured shifts of 12 sites. It misses those by nearly a fifth of their range, so the shift isn't given as a value."]}, "run_times": {"this_property": ["r²SCAN single point with electric field gradients (12 atoms, 648 k-points): 51 s on 4 vCPUs (Intel Xeon).", "r²SCAN single point with electric field gradients on a coarser k-mesh as a check (12 atoms, 320 k-points): 45 s on 4 vCPUs (Intel Xeon).", "r²SCAN single point (12 atoms, 320 k-points): 9 s on 16 vCPUs (AMD EPYC).", "Together these used 8.8 vCPU-minutes."]}}